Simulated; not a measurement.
{"formula": "ZrSeS2", "space_group": "P2_1/m", "property": "surface energy and band edges", "of": {"face": "(1 0 1)", "termination": "S, with Se at 0.13 Å beneath it as cut"}, "method": {"name": "r²SCAN+rVV10 on a slab, with HSE06 for the band edges that are marked so", "program": "dft", "known_error": "In our tests on ten faces, ionisation energies were on average 0.4 eV off in HSE06 and 0.8 in r²SCAN, and up to 1.1 and 1.7 too low (MgO), and seven faces' affinities 0.3 and 0.4 eV off on average, and up to 0.9 and 1.2; the surface energy is untested."}, "notes": ["Layers, chains or molecules can stay where the learned potential left them, with forces under the limit, so the outer atoms' moves are unsure.", "The cut breaks 4.9 Zr–Se (2.84 Å) bonds per nm², for the two new faces together.", "The slab is bare and stoichiometric. A learned potential (PET-OMat) chose its cut and starting positions, from which r²SCAN+rVV10 relaxed it, with its middle held. A reconstruction may have been missed."], "caution": "The crystal's structure or ground state is in some doubt; see the notes after the results.", "values": {"surface_energy_J_per_m2": 0.39, "ionisation_energy_eV": 5.48, "electron_affinity_eV": 4.6, "ionisation_energy_hse06_eV": 5.68, "electron_affinity_hse06_eV": 4.4, "gap_at_face_eV": 0.87, "tensile_surface_stress_averaged_over_directions_N_per_m": 0.3, "outer_atoms_move_out_from_slab_middle_A": {"S": 0.04}}, "structure": {"cell": {"a": 5.345, "b": 3.687, "c": 9.122, "beta": 97.41}, "sites": [["Zr", "2e", 0.2139, 0.25, 0.3357], ["Se", "2e", 0.7367, 0.25, 0.4409], ["S", "2e", 0.0201, 0.25, 0.8316], ["S", "2e", 0.6325, 0.25, 0.8355]], "relaxed_in": "r²SCAN+rVV10", "starting_structure": "a calculated one from the Open Quantum Materials Database", "slab": {"atoms": 40, "thickness_A": 21.7, "surface_cell": {"a": 3.69, "b": 11.15, "gamma": 90.0}}}, "ground_state": {"method": "r²SCAN+rVV10", "program": "dft", "energy_above_hull_meV_per_atom": 54, "magnetic_order": "none"}, "notes_on_the_results": {"notes": ["Another cut of this face gives 0.44 J/m².", "The remaining notes are on the crystal's structure and ground state.", "The crystal lies 54 meV per atom above another structure of this formula, one from our own calculations in space group P2_1/m too but with its atoms arranged differently.", "At its size, the gap in r²SCAN+rVV10 is typically 20 to 40% too narrow, by our tests, and can be under half the real one."]}, "run_times": {"this_property": ["The learned potential PET-OMat, first guess at the structure, which DFT may not use (8 atoms): 10 s on 4 vCPUs (Intel Xeon).", "The learned potential PET-OMat, screening and relaxations of candidate slabs, 3 runs (at most 128 atoms): from 70 s (1 face) to 1.9 min (13 faces) on 16 vCPUs, summing to 4.3 min.", "r²SCAN+rVV10 relaxation in a fixed cell (16 atoms, 30 k-points, cell with vacuum, 4 steps): 24 s on 4 vCPUs (Intel Xeon).", "r²SCAN+rVV10 relaxation in a fixed cell, 9 runs (cell with vacuum): from 20 s (24 atoms, 30 k-points, 2 steps) to 55 s (48 atoms, 12 k-points, 5 steps) on 16 vCPUs (Intel Xeon), summing to 5.9 min.", "r²SCAN+rVV10 single point, 6 runs: from 15 s (8 atoms, 192 k-points) to 43 s (24 atoms, 10 k-points, cell with vacuum) on 4 vCPUs (Intel Xeon), summing to 2.3 min.", "r²SCAN+rVV10 single point, 12 runs (cell with vacuum): from 18 s (24 atoms, 24 k-points) to 70 s (40 atoms, 24 k-points) on 16 vCPUs (Intel Xeon), summing to 6.9 min.", "r²SCAN+rVV10 single point with band energies, 5 runs (cell with vacuum): from 30 s (24 atoms, 48 k-points, bands at 33 k-points) to 2.3 min (48 atoms, 16 k-points, bands at 21 k-points) on 16 vCPUs, summing to 6.7 min.", "r²SCAN+rVV10 single point with band energies, 2 runs (8 atoms, bands at 1 k-point): 8 s (80 k-points) and 10 s (120 k-points) on 4 vCPUs (Intel Xeon).", "HSE06 single point with band energies (8 atoms, 80 k-points, bands at 3 k-points): 24 s on 16 vCPUs (AMD EPYC).", "HSE06 single point, 5 runs (cell with vacuum): from 31 s (16 atoms, 15 k-points) to 2.7 min (32 atoms, 10 k-points) on 16 vCPUs (Intel Xeon), summing to 9.7 min.", "Together these used 9.2 vCPU-hours.", "These runs were for 5 cuts of its faces together."]}}